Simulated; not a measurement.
{"formula": "PdPt4Au2", "space_group": "Cmmm", "property": "plasma frequency and Fermi velocity", "method": {"name": "r²SCAN", "program": "The DFT code and BoltzTraP2 26.3.1", "known_error": "In our tests on 28 metals, its plasma frequencies missed the measured ones by 13% in the median and were mostly too high, most of all in the magnets Fe and FeSn, at 1.7 and 2.6 times the measured."}, "notes": ["BoltzTraP2 interpolated the bands from 5921 irreducible k-points. The sums over the Fermi surface are at 300 K, without spin–orbit coupling. The plasma frequency is Drude's, unscreened. All electrons are taken to have one mean free path λ, which isn't calculated. Correlations that make electrons heavier are left out."], "values": {"plasma_frequency_eV": 5.6, "rms_fermi_velocity_1e5_m_per_s": 4.15, "resistivity_times_mean_free_path_1e-16_ohm_m2": 8.06, "lowest_plasma_frequency_eV": 4.24, "highest_plasma_frequency_eV": 6.19, "resistivity_times_mean_free_path_along_best_axis_1e-16_ohm_m2": 6.41, "resistivity_times_mean_free_path_along_worst_axis_1e-16_ohm_m2": 16.3}, "structure": {"cell": {"a": 2.794, "b": 28.907, "c": 2.781}, "sites": [["Pd", "2a", 0, 0, 0], ["Pt", "4i", 0, 0.1347, 0], ["Pt", "4j", 0, 0.4331, 0.5], ["Au", "4j", 0, 0.2922, 0.5]], "relaxed_in": "r²SCAN", "starting_structure": "a calculated one from the Alexandria database"}, "ground_state": {"method": "r²SCAN", "program": "dft", "energy_above_hull_meV_per_atom": 67, "magnetic_order": "none"}, "notes_on_the_results": {"notes": ["The plasma frequency is 6.19 eV along a, 6.14 along c and 4.24 along b, with a root mean square of 5.60. On their own k-mesh, these sums have 1.12 states per eV and atom at the Fermi level.", "The resistivity times λ is 6.41 × 10⁻¹⁶ Ω m² along c, 6.44 along a and 16.3 along b, with a harmonic mean of 8.06."]}, "run_times": {"this_property": ["r²SCAN single point with band energies (7 atoms, 396 k-points, bands at 145 k-points): 23 s on 4 vCPUs (AMD EPYC).", "r²SCAN single point with band energies, 15 runs (7 atoms, 396 k-points): from 13 s (bands at 320 k-points) to 33 s (bands at 987 k-points) on 16 vCPUs (AMD EPYC), summing to 5.7 min.", "BoltzTraP2, band interpolation and Boltzmann transport, 4 runs (7 atoms, 15 bands): from 15 s (145 irreducible k-points) to 32 s (2,150 irreducible k-points) on 4 vCPUs (AMD EPYC), summing to 87 s.", "BoltzTraP2, band interpolation and Boltzmann transport (7 atoms, 15 bands, 5,921 irreducible k-points): 2.4 min on 32 vCPUs (AMD EPYC).", "Together these used 2.9 vCPU-hours."]}}